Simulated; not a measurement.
{"formula": "Ac3Pa2N5S2", "space_group": "I4/mmm", "property": "electric field gradients and quadrupole couplings", "method": {"name": "r²SCAN", "program": "dft", "known_error": "In our tests on 74 crystals, 83 quadrupole couplings of various elements lay typically 10% from the measured ones, and within 25% four times in five, though small ones can be far off."}, "notes": ["The gradients are for atoms at rest. Vzz is the tensor's principal value of largest size. A coupling is the size of eQVzz/h, for the isotope's tabulated quadrupole moment Q (Stone, IAEA, INDC(NDS)-0833, 2021). A site's number counts its element's sites in the structure's order. The gradients are calculated with harder PAW data than usual, which can change the gradients at elements other than Pa by about a tenth.", "Spin–orbit coupling is left out, which can move the gradients at and beside Pa. In our tests it moved some heavy elements' by next to nothing, and Bi's in Bi₂Se₃ by over half.", "The remaining notes are on the crystal's structure and ground state.", "Few compounds of Pa have been made, so a missing competing phase is likelier than usual.", "The gap in r²SCAN is typically 20 to 30% too narrow, by our tests.", "With spin–orbit coupling a gap in r²SCAN is usually too narrow, so it needn't be nearer the real one than the gap without."], "values": {"sites": {"Ac1": {"Vzz_1e21_V_per_m2": 5.74, "asymmetry": 0.0}, "Ac2": {"Vzz_1e21_V_per_m2": -8.97, "asymmetry": 0.0}, "Pa": {"Vzz_1e21_V_per_m2": 37.2, "asymmetry": 0.0, "Vzz_axis": "along c (towards a neighbouring N)"}, "N1": {"Vzz_1e21_V_per_m2": -5.52, "asymmetry": 0.0, "isotope": "14N", "quadrupole_coupling_size_MHz": 2.73, "highest_NQR_line_MHz": 2.05}, "N2": {"Vzz_1e21_V_per_m2": -4.57, "asymmetry": 0.33, "isotope": "14N", "quadrupole_coupling_size_MHz": 2.26, "highest_NQR_line_MHz": 1.88}, "S": {"Vzz_1e21_V_per_m2": -1.48, "asymmetry": 0.0, "isotope": "33S", "quadrupole_coupling_size_MHz": 2.48, "highest_NQR_line_MHz": 1.24}}}, "structure": {"cell": {"a": 4.415, "c": 24.79}, "sites": [["Ac", "2a", 0, 0, 0], ["Ac", "4e", 0, 0, 0.1707], ["Pa", "4e", 0, 0, 0.4106], ["N", "2b", 0, 0, 0.5], ["N", "8g", 0, 0.5, 0.0977], ["S", "4e", 0, 0, 0.295]], "relaxed_in": "r²SCAN", "starting_structure": "a calculated one from the Alexandria database"}, "ground_state": {"method": "r²SCAN", "program": "dft", "energy_above_hull_meV_per_atom": 33, "magnetic_order": "none"}, "run_times": {"this_property": ["r²SCAN single point with electric field gradients (12 atoms, 144 k-points, 800 eV cutoff): 73 s on 4 vCPUs (Intel Xeon)."]}}